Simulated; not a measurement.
{"formula": "Sn3GeS4", "space_group": "Pm", "property": "band gap", "method": {"name": "HSE06, without phonons or spin–orbit coupling, but for the values that name the coupling", "program": "dft", "known_error": "In our tests on 150 semiconductors to which it gave 1 to 4 eV, HSE06 missed the measured gap by 0.3 eV on average, and was up to about 1 eV too narrow in ionic ones."}, "notes": ["HSE06's band edges were sought on its k-mesh, at points where the ground state's bands lie at or near their edges, and where its own levels pointed to a narrower gap. So a place that symmetry doesn't fix is usually taken from those bands, and is only rough.", "The change that spin–orbit coupling makes to the gap is from HSE06 made self-consistent with it.", "Coordinates of k are in the reciprocal axes of the conventional cell."], "structure": {"cell": {"a": 4.446, "b": 3.87, "c": 11.003, "beta": 90.12}, "sites": [["Sn", "1a", 0, 0, 0], ["Sn", "1a", 0.2444, 0, 0.4868], ["Sn", "1b", 0.4963, 0.5, 0.7304], ["Ge", "1b", 0.7311, 0.5, 0.2333], ["S", "1a", 0.3857, 0, 0.2534], ["S", "1a", 0.8876, 0, 0.7606], ["S", "1b", 0.3904, 0.5, 0.9632], ["S", "1b", 0.8531, 0.5, 0.4478]], "relaxed_in": "r²SCAN+rVV10", "starting_structure": "a calculated one from the Open Quantum Materials Database"}, "values": {"band_gap_eV": 1.13, "gap_type": "indirect", "valence_top_at": "near k = (0.46, 0, 0.29)", "conduction_bottom_at": "near k = (0, 0.33, 0)", "least_direct_gap_eV": 1.64, "least_direct_gap_at": "zone-boundary point k = (0.5, 0, −0.5)", "band_gap_with_spin_orbit_eV": 1.09, "least_direct_gap_with_spin_orbit_eV": 1.62}, "measured": ["Measured on Ge0.25Sn0.75S (Pnma): band gap 1.27 eV (nanostructure, diffuse reflectance).", "Measured on Ge0.25Sn0.75S (Pnma): smallest direct gap 1.31 eV (nanostructure, diffuse reflectance)."], "ground_state": {"method": "r²SCAN+rVV10", "program": "dft", "energy_above_hull_meV_per_atom": 15, "band_gap_eV": 0.92, "band_gap_with_spin_orbit_eV": 0.88, "magnetic_order": "none"}, "run_times": {"this_property": ["HSE06 single point with band energies, 2 runs (8 atoms): 16 s (30 k-points, bands at 2 k-points) and 32 s (96 k-points, bands at 6 k-points) on 16 vCPUs (AMD EPYC).", "HSE06+SOC single point with band energies (8 atoms, 30 k-points, bands at 2 k-points): 90 s on 16 vCPUs (AMD EPYC).", "Together these used 37 vCPU-minutes."]}}